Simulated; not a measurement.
{"series": "Core levels after adsorption of GaF3 on the metals, nitrides and oxides that meet in selective deposition", "what_changes": "the surface", "about": "These values are gathered from the members' own records, and the series may have further members that aren't given here. A pair of members is compared in the methods that have both. The methods disagree on it if two put it in opposite orders, each by more than any stated margin, and it's otherwise too close to tell if one is within that margin. Signs are counted likewise. A percentage is null where the mean size is within the margin. Agreement between methods doesn't show that they're right.", "quantities": [{"quantity": "shift from free GaF3's Ga bonded to 3 F, in eV", "methods_and_checks": ["Plane-wave PAW DFT in VASP 6.6.1, as the difference of total energies with and without a core hole, corrected on a surface for the hole's periodic images. Each functional takes the same structure, which r²SCAN+rVV10 in our DFT code relaxed, mostly from a learned potential's proposal. Each element's binding energies are tied to one measured line, so the functionals' agreement on their size shows little, and it's their changes between members that test them. The runs have a frozen core, and on our test molecules r²SCAN's 2p shifts of Al, Si, P and S were on average 6 to 7% larger than all-electron PySCF's, by up to 0.6 eV, and some metals' were off by as large a share or more. A small shift whose initial- and final-state parts nearly cancel can be off by a larger one. A member with unlike atoms of an element gives the sort that its note names. Unless the quantity names an element, that atom can be of another element from one member to the next, as the one that binds comes first. Outside metals each face has its own zero, its vacuum level, so a change of binding energy between faces includes that of their potentials, and spectra wouldn't show it as it stands. Members can differ in their site and coverage, and their own records have the known errors."], "members": [{"member": "bare Cu(111)", "note": "2p3/2 of Ga in GaF3, bonded to 3 F, and to Cu of the surface; counted from free GaF3's Ga bonded to 3 F; its sort is unchecked against measurements", "r²SCAN": -6.01, "RPBE": -5.94, "PBEsol": -5.81}, {"member": "hydroxylated α-Al₂O₃(0001), with 15.3 bridging OH per nm²", "note": "2p3/2 of Ga in GaF3, bonded to 3 F, and to O of the surface; counted from free GaF3's Ga bonded to 3 F; its sort is unchecked against measurements", "r²SCAN": -4.0, "HSE06": -4.03, "PBEsol": -4.03}, {"member": "α-cristobalite SiO₂(101) with 4.9 single silanols per nm²", "note": "2p3/2 of Ga in GaF3, bonded to 3 F, and to O of the surface; counted from free GaF3's Ga bonded to 3 F; its sort is unchecked against measurements", "r²SCAN": -2.24, "HSE06": -2.23, "PBEsol": -2.26}], "agreement": {"margin": 0.1, "all methods": {"on_each_member's_sign": {"agree": 3, "disagree": 0}, "on_each_pair's_order": {"agree": 3, "disagree": 0}}, "PBEsol against r²SCAN": {"on_each_member's_sign": {"agree": 3, "disagree": 0}, "on_each_pair's_order": {"agree": 3, "disagree": 0}, "mean_difference": 0.05, "mean_absolute_difference_as_percent_of_the_mean_size": 2.0, "mean_absolute_difference_in_changes_between_members_as_percent_of_their_mean_size": 6.1}, "HSE06 against r²SCAN": {"on_each_member's_sign": {"agree": 2, "disagree": 0}, "on_each_pair's_order": {"agree": 1, "disagree": 0}, "mean_difference": -0.01, "mean_absolute_difference_as_percent_of_the_mean_size": 0.6, "mean_absolute_difference_in_changes_between_members_as_percent_of_their_mean_size": 2.3}}}, {"quantity": "shift from free GaF3's F bonded to Ga, in eV", "methods_and_checks": ["Plane-wave PAW DFT in VASP 6.6.1, as the difference of total energies with and without a core hole, corrected on a surface for the hole's periodic images. Each functional takes the same structure, which r²SCAN+rVV10 in our DFT code relaxed, mostly from a learned potential's proposal. Each element's binding energies are tied to one measured line, so the functionals' agreement on their size shows little, and it's their changes between members that test them. The runs have a frozen core, and on our test molecules r²SCAN's 2p shifts of Al, Si, P and S were on average 6 to 7% larger than all-electron PySCF's, by up to 0.6 eV, and some metals' were off by as large a share or more. A small shift whose initial- and final-state parts nearly cancel can be off by a larger one. A member with unlike atoms of an element gives the sort that its note names. Unless the quantity names an element, that atom can be of another element from one member to the next, as the one that binds comes first. Outside metals each face has its own zero, its vacuum level, so a change of binding energy between faces includes that of their potentials, and spectra wouldn't show it as it stands. Members can differ in their site and coverage, and their own records have the known errors."], "members": [{"member": "bare Cu(111)", "note": "1s of F in GaF3, bonded to Ga, and to Cu of the surface; counted from free GaF3's F bonded to Ga; its sort is unchecked against measurements", "r²SCAN": -4.65, "RPBE": -4.76, "PBEsol": -4.61}, {"member": "hydroxylated α-Al₂O₃(0001), with 15.3 bridging OH per nm²", "note": "1s of F in GaF3, bonded to Ga; counted from free GaF3's F bonded to Ga; its sort is unchecked against measurements", "r²SCAN": -3.12, "HSE06": -3.17, "PBEsol": -3.17}, {"member": "α-cristobalite SiO₂(101) with 4.9 single silanols per nm²", "note": "1s of F in GaF3, bonded to Ga; the mean of 1 at -1.88 and 2 at -1.56 in r²SCAN; counted from free GaF3's F bonded to Ga; its sort is unchecked against measurements", "r²SCAN": -1.66, "HSE06": -1.68, "PBEsol": -1.71}], "agreement": {"margin": 0.1, "all methods": {"on_each_member's_sign": {"agree": 3, "disagree": 0}, "on_each_pair's_order": {"agree": 3, "disagree": 0}}, "PBEsol against r²SCAN": {"on_each_member's_sign": {"agree": 3, "disagree": 0}, "on_each_pair's_order": {"agree": 3, "disagree": 0}, "mean_difference": -0.02, "mean_absolute_difference_as_percent_of_the_mean_size": 1.5, "mean_absolute_difference_in_changes_between_members_as_percent_of_their_mean_size": 3.0}, "HSE06 against r²SCAN": {"on_each_member's_sign": {"agree": 2, "disagree": 0}, "on_each_pair's_order": {"agree": 1, "disagree": 0}, "mean_difference": -0.035, "mean_absolute_difference_as_percent_of_the_mean_size": 1.5, "mean_absolute_difference_in_changes_between_members_as_percent_of_their_mean_size": 2.1}}}, {"quantity": "shift from the substrate's own line, of a surface atom that the species has changed, in eV", "methods_and_checks": ["Plane-wave PAW DFT in VASP 6.6.1, as the difference of total energies with and without a core hole, corrected on a surface for the hole's periodic images. Each functional takes the same structure, which r²SCAN+rVV10 in our DFT code relaxed, mostly from a learned potential's proposal. Each element's binding energies are tied to one measured line, so the functionals' agreement on their size shows little, and it's their changes between members that test them. The runs have a frozen core, and on our test molecules r²SCAN's 2p shifts of Al, Si, P and S were on average 6 to 7% larger than all-electron PySCF's, by up to 0.6 eV, and some metals' were off by as large a share or more. A small shift whose initial- and final-state parts nearly cancel can be off by a larger one. A member with unlike atoms of an element gives the sort that its note names. Unless the quantity names an element, that atom can be of another element from one member to the next, as the one that binds comes first. Outside metals each face has its own zero, its vacuum level, so a change of binding energy between faces includes that of their potentials, and spectra wouldn't show it as it stands. Members can differ in their site and coverage, and their own records have the known errors."], "members": [{"member": "bare Cu(111)", "note": "2p3/2 of surface Cu bonded to 9 Cu, and to F of the species; its sort is unchecked against measurements", "r²SCAN": -0.46, "RPBE": -0.46, "PBEsol": -0.46}, {"member": "hydroxylated α-Al₂O₃(0001), with 15.3 bridging OH per nm²", "note": "1s of surface O bonded to H and 2 Al, and to Ga of the species; its sort is unchecked against measurements", "r²SCAN": 2.77, "HSE06": 2.82, "PBEsol": 2.62}, {"member": "α-cristobalite SiO₂(101) with 4.9 single silanols per nm²", "note": "1s of surface O bonded to H and Si, and to Ga of the species; its sort is unchecked against measurements", "r²SCAN": 2.24, "HSE06": 2.28, "PBEsol": 2.14}], "agreement": {"margin": 0.1, "all methods": {"on_each_member's_sign": {"agree": 3, "disagree": 0}, "on_each_pair's_order": {"agree": 3, "disagree": 0}}, "PBEsol against r²SCAN": {"on_each_member's_sign": {"agree": 3, "disagree": 0}, "on_each_pair's_order": {"agree": 3, "disagree": 0}, "mean_difference": -0.0833, "mean_absolute_difference_as_percent_of_the_mean_size": 4.6, "mean_absolute_difference_in_changes_between_members_as_percent_of_their_mean_size": 4.6}, "HSE06 against r²SCAN": {"on_each_member's_sign": {"agree": 2, "disagree": 0}, "on_each_pair's_order": {"agree": 1, "disagree": 0}, "mean_difference": 0.045, "mean_absolute_difference_as_percent_of_the_mean_size": 1.8, "mean_absolute_difference_in_changes_between_members_as_percent_of_their_mean_size": 1.9}}}, {"quantity": "Ga 2p3/2 binding energy from the clean face's vacuum level, in eV", "methods_and_checks": ["Plane-wave PAW DFT in VASP 6.6.1, as the difference of total energies with and without a core hole, corrected on a surface for the hole's periodic images. Each functional takes the same structure, which r²SCAN+rVV10 in our DFT code relaxed, mostly from a learned potential's proposal. Each element's binding energies are tied to one measured line, so the functionals' agreement on their size shows little, and it's their changes between members that test them. The runs have a frozen core, and on our test molecules r²SCAN's 2p shifts of Al, Si, P and S were on average 6 to 7% larger than all-electron PySCF's, by up to 0.6 eV, and some metals' were off by as large a share or more. A small shift whose initial- and final-state parts nearly cancel can be off by a larger one. A member with unlike atoms of an element gives the sort that its note names. Unless the quantity names an element, that atom can be of another element from one member to the next, as the one that binds comes first. Outside metals each face has its own zero, its vacuum level, so a change of binding energy between faces includes that of their potentials, and spectra wouldn't show it as it stands. Members can differ in their site and coverage, and their own records have the known errors."], "members": [{"member": "hydroxylated α-Al₂O₃(0001), with 15.3 bridging OH per nm²", "note": "2p3/2 of Ga in GaF3, bonded to 3 F, and to O of the surface; its sort is unchecked against measurements", "r²SCAN": 1123.11, "HSE06": 1123.25, "PBEsol": 1122.87}, {"member": "α-cristobalite SiO₂(101) with 4.9 single silanols per nm²", "note": "2p3/2 of Ga in GaF3, bonded to 3 F, and to O of the surface; its sort is unchecked against measurements", "r²SCAN": 1124.87, "HSE06": 1125.04, "PBEsol": 1124.63}], "agreement": {"margin": 0.1, "all methods": {"on_each_member's_sign": {"agree": 2, "disagree": 0}, "on_each_pair's_order": {"agree": 1, "disagree": 0}}, "HSE06 against r²SCAN": {"on_each_member's_sign": {"agree": 2, "disagree": 0}, "on_each_pair's_order": {"agree": 1, "disagree": 0}, "mean_difference": 0.155, "mean_absolute_difference_as_percent_of_the_mean_size": 0.0, "mean_absolute_difference_in_changes_between_members_as_percent_of_their_mean_size": 1.7}, "PBEsol against r²SCAN": {"on_each_member's_sign": {"agree": 2, "disagree": 0}, "on_each_pair's_order": {"agree": 1, "disagree": 0}, "mean_difference": -0.24, "mean_absolute_difference_as_percent_of_the_mean_size": 0.0, "mean_absolute_difference_in_changes_between_members_as_percent_of_their_mean_size": 0.0}}}, {"quantity": "F 1s binding energy from the clean face's vacuum level, in eV", "methods_and_checks": ["Plane-wave PAW DFT in VASP 6.6.1, as the difference of total energies with and without a core hole, corrected on a surface for the hole's periodic images. Each functional takes the same structure, which r²SCAN+rVV10 in our DFT code relaxed, mostly from a learned potential's proposal. Each element's binding energies are tied to one measured line, so the functionals' agreement on their size shows little, and it's their changes between members that test them. The runs have a frozen core, and on our test molecules r²SCAN's 2p shifts of Al, Si, P and S were on average 6 to 7% larger than all-electron PySCF's, by up to 0.6 eV, and some metals' were off by as large a share or more. A small shift whose initial- and final-state parts nearly cancel can be off by a larger one. A member with unlike atoms of an element gives the sort that its note names. Unless the quantity names an element, that atom can be of another element from one member to the next, as the one that binds comes first. Outside metals each face has its own zero, its vacuum level, so a change of binding energy between faces includes that of their potentials, and spectra wouldn't show it as it stands. Members can differ in their site and coverage, and their own records have the known errors."], "members": [{"member": "hydroxylated α-Al₂O₃(0001), with 15.3 bridging OH per nm²", "note": "1s of F in GaF3, bonded to Ga; its sort is unchecked against measurements", "r²SCAN": 689.65, "HSE06": 689.58, "PBEsol": 689.66}, {"member": "α-cristobalite SiO₂(101) with 4.9 single silanols per nm²", "note": "1s of F in GaF3, bonded to Ga; the mean of 1 at 690.89 and 2 at 691.21 in r²SCAN; its sort is unchecked against measurements", "r²SCAN": 691.1, "HSE06": 691.07, "PBEsol": 691.12}], "agreement": {"margin": 0.1, "all methods": {"on_each_member's_sign": {"agree": 2, "disagree": 0}, "on_each_pair's_order": {"agree": 1, "disagree": 0}}, "HSE06 against r²SCAN": {"on_each_member's_sign": {"agree": 2, "disagree": 0}, "on_each_pair's_order": {"agree": 1, "disagree": 0}, "mean_difference": -0.05, "mean_absolute_difference_as_percent_of_the_mean_size": 0.0, "mean_absolute_difference_in_changes_between_members_as_percent_of_their_mean_size": 2.8}, "PBEsol against r²SCAN": {"on_each_member's_sign": {"agree": 2, "disagree": 0}, "on_each_pair's_order": {"agree": 1, "disagree": 0}, "mean_difference": 0.015, "mean_absolute_difference_as_percent_of_the_mean_size": 0.0, "mean_absolute_difference_in_changes_between_members_as_percent_of_their_mean_size": 0.7}}}]}